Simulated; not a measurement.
{"formula": "V3(PO4)2", "space_group": "P2_1/c", "property": "Bader charges", "method": {"name": "r²SCAN+U (U = 1 eV on V), with Bader's analysis of the density", "program": "our DFT code", "known_error": "In our tests on over 100 crystals, our DFT code's and VASP's mean charges of an element differed by 0.01 e in the median, and by about 0.3 e at most, in perchlorates, where our DFT code's match a calculation with all the electrons."}, "notes": ["A Bader charge is not an oxidation state: in a salt it's usually smaller, and in an alloy it also counts how the atoms share the space.", "Our own script averages the atoms' charges, and gives any maximum of the density on a bond between two like atoms of a non-metal or metalloid to those atoms.", "The remaining notes are on the crystal's structure and ground state.", "In our tests on oxides, the gap in r²SCAN with a U missed measured ones by 0.5 eV on average, and was about as often too wide as too narrow.", "r²SCAN+U can choose the wrong magnetic order, or give one to a crystal that really has none."], "structure": {"cell": {"a": 6.031, "b": 4.823, "c": 10.402, "beta": 91.38}, "sites": [["V", "2a", 0, 0, 0], ["V", "4e", 0.2549, 0.0111, 0.7265], ["P", "4e", 0.2501, 0.5762, 0.9049], ["O", "4e", 0.0425, 0.7278, 0.8381], ["O", "4e", 0.2304, 0.2389, 0.3986], ["O", "4e", 0.2439, 0.6867, 0.0434], ["O", "4e", 0.4449, 0.692, 0.8297]], "relaxed_in": "r²SCAN+U (U = 1 eV on V)", "starting_structure": "a calculated one from the Alexandria database"}, "values": {"mean_charges_e": {"V": 1.57, "P": 3.86, "O": -1.55}, "mean_basin_volumes_Å3": {"V": 10.9, "P": 2.8, "O": 14.1}}, "ground_state": {"method": "r²SCAN+U", "program": "our DFT code", "energy_above_hull_meV_per_atom": 23, "magnetic_order": "antiferromagnetic"}, "run_times": {"this_property": ["Our DFT code, r²SCAN+U single point with Bader charges (52 atoms, 72 k-points, spin-polarised): 2.0 min on 16 vCPUs (Intel Xeon)."]}}